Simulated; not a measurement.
{"series": "The ions of MCl4(AsH3), in the gas", "what_changes": "the central atom, M", "about": "These values are gathered from the members' own records, and the series may have further members that aren't given here. A pair of members is compared in the methods that have both. The methods disagree on it if two put it in opposite orders, each by more than any stated margin, and it's otherwise too close to tell if one is within that margin. Signs are counted likewise. A percentage is null where the mean size is within the margin. Agreement between methods doesn't show that they're right.", "quantities": [{"quantity": "the vertical ionisation energy, in eV", "methods_and_checks": ["Single points in PySCF, in a triple-zeta basis with diffuse functions (quadruple zeta for CCSD(T)), on ωB97X-D3(BJ) structures, with a shared spin–orbit shift and, unless the value is vertical, zero-point energy. A member may never have been made. The check that follows covers only the members that are marked as within it. On 24 measured vertical ionisation energies of transition metals' compounds (d⁰ and d¹⁰ halides and oxides, metallocenes and two carbonyls), ωB97M-V is off by a mean of 0.22 eV (2.3%), which passes the limit of 5% that was set beforehand, as do its trends."], "members": [{"member": "TiCl4(AsH3)", "ωB97M-V": 10.08, "PBE0-D3(BJ)": 9.83, "r²SCAN-D4": 9.65, "B2GP-PLYP-D3(BJ)": 9.95, "CCSD(T)": 10.09}, {"member": "ZrCl4(AsH3)", "ωB97M-V": 10.43, "PBE0-D3(BJ)": 10.1, "r²SCAN-D4": 9.89, "B2GP-PLYP-D3(BJ)": 10.32, "CCSD(T)": 10.49}, {"member": "HfCl4(AsH3)", "ωB97M-V": 10.45, "PBE0-D3(BJ)": 10.12, "r²SCAN-D4": 9.9, "B2GP-PLYP-D3(BJ)": 10.36, "CCSD(T)": 10.54}], "agreement": {"margin": 0.05, "all methods": {"on_each_member's_sign": {"agree": 3, "disagree": 0}, "on_each_pair's_order": {"agree": 2, "disagree": 0, "too_close_to_tell": 1}}, "PBE0-D3(BJ) against ωB97M-V": {"on_each_member's_sign": {"agree": 3, "disagree": 0}, "on_each_pair's_order": {"agree": 2, "disagree": 0, "too_close_to_tell": 1}, "mean_difference": -0.303, "mean_absolute_difference_as_percent_of_the_mean_size": 2.9, "mean_absolute_difference_in_changes_between_members_as_percent_of_their_mean_size": 21.6}, "r²SCAN-D4 against ωB97M-V": {"on_each_member's_sign": {"agree": 3, "disagree": 0}, "on_each_pair's_order": {"agree": 2, "disagree": 0, "too_close_to_tell": 1}, "mean_difference": -0.507, "mean_absolute_difference_as_percent_of_the_mean_size": 4.9, "mean_absolute_difference_in_changes_between_members_as_percent_of_their_mean_size": 32.4}, "B2GP-PLYP-D3(BJ) against ωB97M-V": {"on_each_member's_sign": {"agree": 3, "disagree": 0}, "on_each_pair's_order": {"agree": 2, "disagree": 0, "too_close_to_tell": 1}, "mean_difference": -0.11, "mean_absolute_difference_as_percent_of_the_mean_size": 1.1, "mean_absolute_difference_in_changes_between_members_as_percent_of_their_mean_size": 10.8}, "CCSD(T) against ωB97M-V": {"on_each_member's_sign": {"agree": 3, "disagree": 0}, "on_each_pair's_order": {"agree": 2, "disagree": 0, "too_close_to_tell": 1}, "mean_difference": 0.0533, "mean_absolute_difference_as_percent_of_the_mean_size": 0.5, "mean_absolute_difference_in_changes_between_members_as_percent_of_their_mean_size": 21.6}}}, {"quantity": "the adiabatic ionisation energy, in eV", "methods_and_checks": ["Single points in PySCF, in a triple-zeta basis with diffuse functions (quadruple zeta for CCSD(T)), on ωB97X-D3(BJ) structures, with a shared spin–orbit shift and, unless the value is vertical, zero-point energy. A member may never have been made. Each ion has the lowest form that any start reached. Other isomers weren't searched for, and may lie lower. The check that follows covers only the members that are marked as within it. On 23 measured adiabatic ionisation energies of transition metals' compounds (small oxides, carbonyls, Cp compounds and three monofluorides), ωB97M-V is off by a mean of 0.22 eV (2.9%), which passes the limit of 5% that was set beforehand, as do its trends."], "members": [{"member": "TiCl4(AsH3)", "note": "TiCl4(AsH3)⁺ has 1 stretched or broken Ti–As bond (3.87 Å). Without the long bond, its pieces are TiCl4 (Hirshfeld charge +0.33) and AsH3 (Hirshfeld charge +0.67). They share the spin, and are closest at Cl and As (2.77 Å). DFT tends to favour such a sharing of the charge falsely. So this value isn't comparable with an intact ion's.", "ωB97M-V": 9.16, "PBE0-D3(BJ)": 9.13, "r²SCAN-D4": 9.06, "B2GP-PLYP-D3(BJ)": 9.2, "CCSD(T)": 9.21}, {"member": "ZrCl4(AsH3)", "note": "ZrCl4(AsH3)⁺ has 1 stretched or broken Zr–As bond (3.98 Å). Without the long bond, its pieces are ZrCl4 (Hirshfeld charge +0.33) and AsH3 (Hirshfeld charge +0.67). They share the spin, and are closest at Cl and As (2.80 Å). DFT tends to favour such a sharing of the charge falsely. So this value isn't comparable with an intact ion's.", "ωB97M-V": 9.42, "PBE0-D3(BJ)": 9.33, "r²SCAN-D4": 9.28, "B2GP-PLYP-D3(BJ)": 9.48, "CCSD(T)": 9.48}, {"member": "HfCl4(AsH3)", "note": "HfCl4(AsH3)⁺ has 1 stretched or broken Hf–As bond (3.97 Å). Without the long bond, its pieces are HfCl4 (Hirshfeld charge +0.33) and AsH3 (Hirshfeld charge +0.68). They share the spin, and are closest at Cl and As (2.81 Å). DFT tends to favour such a sharing of the charge falsely. So this value isn't comparable with an intact ion's.", "ωB97M-V": 9.44, "PBE0-D3(BJ)": 9.36, "r²SCAN-D4": 9.32, "B2GP-PLYP-D3(BJ)": 9.51, "CCSD(T)": 9.5}], "agreement": {"margin": 0.05, "all methods": {"on_each_member's_sign": {"agree": 3, "disagree": 0}, "on_each_pair's_order": {"agree": 2, "disagree": 0, "too_close_to_tell": 1}}, "PBE0-D3(BJ) against ωB97M-V": {"on_each_member's_sign": {"agree": 3, "disagree": 0}, "on_each_pair's_order": {"agree": 2, "disagree": 0, "too_close_to_tell": 1}, "mean_difference": -0.0667, "mean_absolute_difference_as_percent_of_the_mean_size": 0.7, "mean_absolute_difference_in_changes_between_members_as_percent_of_their_mean_size": 21.4}, "r²SCAN-D4 against ωB97M-V": {"on_each_member's_sign": {"agree": 3, "disagree": 0}, "on_each_pair's_order": {"agree": 2, "disagree": 0, "too_close_to_tell": 1}, "mean_difference": -0.12, "mean_absolute_difference_as_percent_of_the_mean_size": 1.3, "mean_absolute_difference_in_changes_between_members_as_percent_of_their_mean_size": 14.3}, "B2GP-PLYP-D3(BJ) against ωB97M-V": {"on_each_member's_sign": {"agree": 3, "disagree": 0}, "on_each_pair's_order": {"agree": 2, "disagree": 0, "too_close_to_tell": 1}, "mean_difference": 0.0567, "mean_absolute_difference_as_percent_of_the_mean_size": 0.6, "mean_absolute_difference_in_changes_between_members_as_percent_of_their_mean_size": 10.7}, "CCSD(T) against ωB97M-V": {"on_each_member's_sign": {"agree": 3, "disagree": 0}, "on_each_pair's_order": {"agree": 2, "disagree": 0, "too_close_to_tell": 1}, "mean_difference": 0.0567, "mean_absolute_difference_as_percent_of_the_mean_size": 0.6, "mean_absolute_difference_in_changes_between_members_as_percent_of_their_mean_size": 3.6}}}, {"quantity": "the adiabatic electron affinity, in eV", "methods_and_checks": ["Single points in PySCF, in a triple-zeta basis with diffuse functions (quadruple zeta for CCSD(T)), on ωB97X-D3(BJ) structures, with a shared spin–orbit shift and, unless the value is vertical, zero-point energy. A member may never have been made. Each ion has the lowest form that any start reached. Other isomers weren't searched for, and may lie lower. The check that follows covers only the members that are marked as within it. On 36 measured adiabatic electron affinities of transition metals' compounds (mostly oxides and carbonyls, with only two halides), ωB97M-V is off by a mean of 0.20 eV (9.8%), which passes the limit of 12% that was set beforehand, as do its trends."], "members": [{"member": "TiCl4(AsH3)", "note": "TiCl4(AsH3)⁻ has 1 stretched or broken Ti–As bond (4.25 Å). Without the long bond, its pieces are TiCl4 (Hirshfeld charge -0.93) and AsH3 (Hirshfeld charge -0.07). So this value isn't comparable with an intact ion's. ωB97M-V is 0.39 eV from CCSD(T) for this value, so the main value is unsure. CCSD(T) is unsure, since its triples move it by 0.72 eV for this value.", "ωB97M-V": 3.23, "PBE0-D3(BJ)": 2.88, "r²SCAN-D4": 2.55, "B2GP-PLYP-D3(BJ)": 2.62, "CCSD(T)": 2.84}, {"member": "ZrCl4(AsH3)", "ωB97M-V": 1.64, "PBE0-D3(BJ)": 1.52, "r²SCAN-D4": 1.46, "B2GP-PLYP-D3(BJ)": 1.44, "CCSD(T)": 1.5}, {"member": "HfCl4(AsH3)", "ωB97M-V": 1.09, "PBE0-D3(BJ)": 1.09, "r²SCAN-D4": 1.11, "B2GP-PLYP-D3(BJ)": 0.99, "CCSD(T)": 1.05}], "agreement": {"margin": 0.05, "all methods": {"on_each_member's_sign": {"agree": 3, "disagree": 0}, "on_each_pair's_order": {"agree": 3, "disagree": 0}}, "PBE0-D3(BJ) against ωB97M-V": {"on_each_member's_sign": {"agree": 3, "disagree": 0}, "on_each_pair's_order": {"agree": 3, "disagree": 0}, "mean_difference": -0.157, "mean_absolute_difference_as_percent_of_the_mean_size": 7.9, "mean_absolute_difference_in_changes_between_members_as_percent_of_their_mean_size": 16.4}, "r²SCAN-D4 against ωB97M-V": {"on_each_member's_sign": {"agree": 3, "disagree": 0}, "on_each_pair's_order": {"agree": 3, "disagree": 0}, "mean_difference": -0.28, "mean_absolute_difference_as_percent_of_the_mean_size": 14.8, "mean_absolute_difference_in_changes_between_members_as_percent_of_their_mean_size": 32.7}, "B2GP-PLYP-D3(BJ) against ωB97M-V": {"on_each_member's_sign": {"agree": 3, "disagree": 0}, "on_each_pair's_order": {"agree": 3, "disagree": 0}, "mean_difference": -0.303, "mean_absolute_difference_as_percent_of_the_mean_size": 15.3, "mean_absolute_difference_in_changes_between_members_as_percent_of_their_mean_size": 23.8}, "CCSD(T) against ωB97M-V": {"on_each_member's_sign": {"agree": 3, "disagree": 0}, "on_each_pair's_order": {"agree": 3, "disagree": 0}, "mean_difference": -0.19, "mean_absolute_difference_as_percent_of_the_mean_size": 9.6, "mean_absolute_difference_in_changes_between_members_as_percent_of_their_mean_size": 16.4}}}, {"quantity": "the peak of the total cross section for ionisation by electrons, in Å²", "methods_and_checks": ["The binary-encounter-Bethe (BEB) model, on PySCF's Hartree–Fock orbitals with its threshold moved to DFT's ionisation energy, or on G₀W₀'s levels from ωB97X-D3(BJ). Both have core potentials beyond Ne. On 1 measured peak cross section of a transition metal's compound, BEB on Hartree–Fock's levels is off by 0.30 Å² (2.0%), but that is too few to judge."], "members": [{"member": "TiCl4(AsH3)", "BEB on Hartree–Fock's levels": 19.5, "BEB on G₀W₀'s levels": 22.5}, {"member": "ZrCl4(AsH3)", "BEB on Hartree–Fock's levels": 20.2, "BEB on G₀W₀'s levels": 23.1}, {"member": "HfCl4(AsH3)", "BEB on Hartree–Fock's levels": 20.1, "BEB on G₀W₀'s levels": 22.9}], "agreement": {"BEB on G₀W₀'s levels against BEB on Hartree–Fock's levels": {"on_each_member's_sign": {"agree": 3, "disagree": 0}, "on_each_pair's_order": {"agree": 3, "disagree": 0}, "mean_difference": 2.9, "mean_absolute_difference_as_percent_of_the_mean_size": 14.5, "mean_absolute_difference_in_changes_between_members_as_percent_of_their_mean_size": 28.6}}}, {"quantity": "the mean static electronic polarisability, in Å³", "methods_and_checks": ["ωB97M-V without its VV10 term, in PySCF, with all electrons in x2c-TZVPPall and diffuse functions. The polarisability is the electronic part alone, from the dipole in small static fields. The check that follows covers only the members that are marked as within it. On 16 measured polarisabilities (of hydrides, halides, three metallocenes and OsO4), ωB97M-V is off by a mean of 0.31 Å³ (3.6%), which passes the limit of 6% that was set beforehand, as do its trends."], "members": [{"member": "TiCl4(AsH3)", "ωB97M-V": 19.6}, {"member": "ZrCl4(AsH3)", "ωB97M-V": 19.6}, {"member": "HfCl4(AsH3)", "ωB97M-V": 19.2}]}]}